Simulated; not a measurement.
{"formula": "LiBrF6", "space_group": "C2/m", "property": "relaxed structure and formation energy", "method": {"name": "r²SCAN+rVV10", "program": "dft", "known_error": "On layered crystals in our tests, it missed measured formation enthalpies by 0.08 eV per atom and volumes by 1.9% on average; but in 131 F-rich crystals, r²SCAN+rVV10, mostly without a U, made every volume smaller than the measured one, by 6% on average. Its competing phases and elements may have used any of our builds. Put on one zero, their energies agreed within 0.13 meV per atom in nine of ten, but about one magnetic run in fifty ended in another state."}, "notes": ["A learned potential took the relaxation's first steps, and DFT finished it. No distortion of lower symmetry was looked for, except any that an order of spins or orbitals brings, so the crystal may be unstable against one.", "The hull is built from a list of measured and predicted phases of these elements, in the same method. Most of those were relaxed by a learned potential and then loosely by DFT, which in a few left the potential's cell as it was.", "A label such as F1 counts that element's sites, in the structure's order.", "The formation energy is relative to bcc Li, solid Br₂ and F₂ molecules.", "The gap of a halide in r²SCAN+rVV10 is typically 25 to 35% too narrow, by our tests."], "values": {"formation_energy_eV_per_atom": -1.519, "energy_above_hull_meV_per_atom": 58, "cohesive_energy_eV_per_atom": 2.57, "band_gap_eV": 3.81, "gap_is_direct": false, "least_direct_gap_eV": 3.92, "density_g_per_cm3": 3.42, "volume_Å3_per_atom": 12.21, "magnetic_order": "none", "dimensions_of_bonding": 2, "is_polar": false, "nearest_neighbours_Å": {"Br–F": 1.87, "Li–F": 1.99}, "neighbours": {"Li": "6 F (2 at 1.99 and 4 at 2.06 Å) [LiF₆ octahedron, angles 76 to 104°]", "Br": "6 F (2 at 1.87 and 4 at 1.88 Å) [BrF₆ octahedron, angles 85 to 95°]", "F1": "1 Br at 1.87 Å and 1 Li at 1.99 Å", "F2": "1 Br at 1.88 Å and 1 Li at 2.06 Å"}, "lowest_mixture_of_other_formulas": [{"formula": "BrF5", "space_group": "P-1", "share_of_atoms": 0.75, "formation_energy_eV_per_atom": -1.036, "structure_is_by_analogy": true}, {"formula": "LiF", "space_group": "Fm-3m", "share_of_atoms": 0.25, "formation_energy_eV_per_atom": -3.201, "structure_is_from": "the Materials Project"}], "energy_above_that_mixture_meV_per_atom": 58}, "structure": {"cell": {"a": 4.901, "b": 8.411, "c": 4.883, "beta": 104.02}, "sites": [["Li", "2a", 0, 0, 0], ["Br", "2d", 0, 0.5, 0.5], ["F", "4i", 0.2502, 0, 0.735], ["F", "8j", 0.2249, 0.3489, 0.7364]], "relaxed_in": "r²SCAN+rVV10", "before_relaxation": {"source": "a calculated one from the Alexandria database", "space_group": "C2/m", "cell": {"a": 5.034, "b": 9.149, "c": 5.012, "beta": 103.77}, "sites": [["Li", "2a", 0, 0, 0], ["Br", "2d", 0, 0.5, 0.5], ["F", "4i", 0.2536, 0, 0.733], ["F", "8j", 0.2212, 0.3593, 0.7315]]}}, "notes_on_the_results": {"notes": ["Through its 6 F, Li shares edges with 2 Br, and corners with 2 Br. Through its 6 F, Br shares edges with 2 Li, and corners with 2 Li.", "The strongest bonds, judged by their lengths, form layers, and the shortest contact between those is F–F at 2.90 Å.", "An estimate puts this formula's other structure higher. It rests on a stored DFT result in the DFT code's r²SCAN, shifted by a fit to the scale of the DFT code's r²SCAN+rVV10. Only the shift depends on a structure that a learned potential relaxed.", "No moments survive from a start with parallel spins.", "The band gap is indirect, from a point near k = (0.31, 0, 0.33) to a point near k = (0.42, 0.89, −0.39). The least direct gap lies at a point near k = (0.5, 0.1, −0.6). Here k is in the reciprocal axes of the conventional cell."]}, "run_times": {"relaxation_and_ground_state": ["The learned potential PET-MAD, first guess at the structure, which DFT may not use (8 atoms): 9 s on 4 vCPUs (AMD EPYC).", "r²SCAN+rVV10 single point (8 atoms, 96 k-points, spin-polarised): 10 s on 4 vCPUs (Intel Xeon).", "r²SCAN+rVV10 relaxation (8 atoms, 96 k-points, 10 steps): 26 s on 4 vCPUs (Intel Xeon).", "r²SCAN+rVV10 relaxation (8 atoms, 432 k-points, 2 steps): 8 s on 16 vCPUs (Intel Xeon).", "r²SCAN+rVV10 single point with band energies (8 atoms, 96 k-points, bands at 195 k-points): 5 s on 16 vCPUs (Intel Xeon).", "r²SCAN+rVV10 single point with band energies, 2 runs (8 atoms, 96 k-points): 9 s (bands at 63 k-points) and 9 s (bands at 41 k-points) on 4 vCPUs (Intel Xeon).", "Together these used 7.7 vCPU-minutes."]}}